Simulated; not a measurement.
{"formula": "K2MoBr6", "space_group": "I4/m", "property": "band gap", "method": {"name": "HSE06, without phonons or spin–orbit coupling", "program": "dft", "known_error": "In our one test on a magnet of a 4d or 5d metal HSE06's gap was about 2 eV wider than the measured one, and in 44 magnetic insulators of 3d metals it missed by 0.7 eV on average."}, "notes": ["Whether the gap is direct is judged in the zone of the magnetic cell, which is twice as large as the crystal's primitive cell and folds its bands.", "An atomic sphere holds only a third to three quarters of a 4d or 5d ion's spin.", "The remaining notes are on the crystal's structure and ground state.", "r²SCAN+U+rVV10 can choose the wrong magnetic order, or give one to a crystal that really has none."], "caution": "The crystal's structure or ground state is in some doubt; see the notes after the results.", "values": {"band_gap_eV": 1.4, "gap_type": "direct", "least_direct_gap_eV": 1.4, "sizes_of_the_largest_moments_within_atomic_spheres_μB": {"Mo": 1.53}}, "structure": {"cell": {"a": 6.988, "c": 11.233}, "sites": [["K", "4d", 0, 0.5, 0.25], ["Mo", "2a", 0, 0, 0], ["Br", "4e", 0, 0, 0.2322], ["Br", "8h", 0.1918, 0.3079, 0]], "relaxed_in": "r²SCAN+U+rVV10 (U = 2.7 eV on Mo)", "starting_structure": "a calculated one, made by putting other elements into a structure from the Materials Project or the Crystallography Open Database and relaxing it with the learned potential PET-OMat"}, "ground_state": {"method": "r²SCAN+U+rVV10", "program": "dft", "energy_above_hull_meV_per_atom": 0, "band_gap_eV": 1.09, "magnetic_order": "antiferromagnetic"}, "notes_on_the_results": {"notes": ["The remaining notes are on the crystal's structure and ground state.", "The gap in r²SCAN+U+rVV10 may be too narrow, but a U on Mo or W can also open a gap in a crystal that is really a metal."]}, "run_times": {"this_property": ["HSE06 single point with band energies (18 atoms, 18 k-points, bands at 5 k-points, spin-polarised): 66 s on 16 vCPUs (Intel Xeon).", "HSE06 single point with band energies (18 atoms, 18 k-points, bands at 5 k-points, spin-polarised): 46 s on 32 vCPUs (Intel Xeon).", "PBEsol+U single point, 2 runs (18 atoms, 8 k-points, spin-polarised): 7 s each on 4 vCPUs (AMD EPYC).", "PBEsol+U search for the lowest filling of the orbitals (18 atoms, 8 k-points, spin-polarised, light settings): 45 s on 4 vCPUs (AMD EPYC).", "Together these used 46 vCPU-minutes."]}}